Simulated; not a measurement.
{"formula": "SrPtSi2", "space_group": "Cmcm", "property": "optical response and colour of a metal", "method": {"name": "r²SCAN", "program": "dft", "known_error": "In our tests on 21 metals, its reflectance near 633 nm missed the measured one by 4 percentage points in the median, but by 19 to 28 in copper, TiN and AuAl₂, and in an earlier test by 38 in VN."}, "notes": ["The spectrum is that of independent particles, without local fields or spin–orbit coupling. The free electrons' damping isn't calculated, but taken as 0.1 eV. The transitions between bands are smeared by 0.1 eV, and their lifetimes, which would smooth peaks and dips, are left out.", "A reflectance is a flat surface's at normal incidence, and the colour is that of its mirror reflection in daylight. They and ε are means over polarisations. The film is free-standing and has that mean ε, and the sunlight is AM1.5G. The sphere is far smaller than the wavelength, and a value for a range is a mean over photon energy.", "The lowest plasmon is taken as the first energy at which ε₁ rises through zero with an ε₂ under 2, or under 5 if that zero is sharp. The strongest peak of energy loss can lie far higher. Over 8 eV ε₁ often grazes zero, so the plasmon can be many eV wide, and another zero could have counted. Its energy hasn't been tested against measurement."], "structure": {"cell": {"a": 4.448, "b": 17.27, "c": 4.167}, "sites": [["Sr", "4c", 0, 0.1055, 0.25], ["Pt", "4c", 0, 0.3196, 0.25], ["Si", "4c", 0, 0.4608, 0.25], ["Si", "4c", 0, 0.752, 0.25]], "relaxed_in": "r²SCAN", "starting_structure": "a calculated one from the Alexandria database"}, "values": {"unscreened_plasma_energy_of_free_electrons_eV": 4.83, "least_unscreened_plasma_energy_over_polarisations_eV": 2.87, "polarisation_of_plasmon_and_onset": "along c", "lowest_plasmon_eV": 15.53, "interband_onset_eV": null, "reflectance_percent": {"450 nm": 38, "550 nm": 43, "633 nm": 46, "650 nm": 46}, "permittivity_at_633_nm": {"ε1": -0.78, "ε2": 11}, "interband_ε2": {"0.5 eV": 40, "0.75 eV": 24, "1 eV": 21, "1.25 eV": 17, "1.5 eV": 14, "2 eV": 11, "3 eV": 10, "5 eV": 6.3}, "plasmonic_quality_−ε1/ε2_at_633_nm": 0.07, "colour_CIELAB": {"L*": 71, "a*": 3, "b*": 5, "C*": 6}, "sunlight_absorbed_by_an_opaque_piece_percent": 44, "daylight_through_a_10_nm_film_percent": 40, "width_of_hyperbolic_range_eV": 0.0, "absorption_of_a_small_sphere_in_water_um2_per_um3": {"400 to 700 nm": 22, "700 to 1350 nm": 8.6}, "mean_interband_ε2_from_800_to_2500_nm": 22}, "ground_state": {"method": "r²SCAN", "program": "dft", "energy_above_hull_meV_per_atom": 13, "magnetic_order": "none"}, "notes_on_the_results": {"notes": ["The free electrons' plasma energy is 4.83 eV (5.0 along a, 2.9 along b and 6.0 along c). The plasmon is given for light polarised along c, where the crystal conducts best. That polarisation's ε₁ first rises through zero at 2.33 eV, but with an ε₂ of 8.3 that is too damped to count as a plasmon. The lowest zero that is sharp, or has little loss, is the plasmon at 15.53 eV.", "For light polarised along c, the ε₂ of the transitions between bands is already over 1 at 0.3 eV, the lowest energy that is looked at, so no onset is given. A clear window, in which it stays under 1 just above the plasmon, is looked for only where the plasmon lies under 5 eV.", "At 633 nm, by axis, ε is 0.57 + 9.3i along a, −0.12 + 15i along b and −2.8 + 8.5i along c. Depending on the polarisation, it reflects 40% along a, 49% along b and 48% along c, a contrast of 9 points.", "The absorption of a small sphere of it in water has no strong, clear peak between 0.5 and 5 eV, but rises to 71 μm² per μm³ by 5 eV. The sphere's plasmon needs ε₁ near −3.5 and a small ε₂.", "From 3.06 eV to 7.73 eV, ε₁ is negative for one polarisation and positive for another, and that is the widest of several such stretches. But to count as hyperbolic it has to be larger in size than ε₂ in both, and no such range is 0.05 eV wide. Within that stretch it comes nearest at 3.48 eV, where ε is 2.4 + 6.5i along a, 1.7 + 10i along b and −3.1 + 9.0i along c."]}, "run_times": {"this_property": ["r²SCAN single point with independent-particle optics (8 atoms, 384 k-points, 67 empty bands, k·p interpolation between the k-points): 10 min on 4 vCPUs (AMD EPYC)."]}}